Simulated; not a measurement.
{"film": "amorphous In–Ga–Zn oxide (In:Ga:Zn = 1:1:2)", "defect": "one added H", "method": "Plane-wave PAW DFT in VASP 6.6.1, with the potentials In_d, Ga_d_GW, Zn, O and H, at 450 eV, in a periodic amorphous cell of about 72 metal atoms, made self-consistent at the one k-point (¼, ¼, ¼). Each run begins with a rough one in PBEsol, which in a charged cell gives a BRMIX warning, as it starts from neutral atoms. Every run is a single point at a structure that r²SCAN relaxed in our DFT code, in a cell that a learned potential had quenched. A defect's structure is a minimum from a search about one site. It needn't be the lowest there, nor its charge the stable one. The cell has one defect for about 100 O, and a uniform background cancels any charge. Its O are matched to the perfect film's by the least movement, which also names any vacant site, and a distance from the defect is from the nearest of that site and its H. r²SCAN and LAK are meta-GGAs, and HSE06 is a screened hybrid. A quadrupole coupling, as NMR sees it, is C_Q = eQV_zz/h, where V_zz is the largest principal value in size of the electric field gradient at the nucleus, with the atoms at rest and no spin. η is that tensor's asymmetry, from 0 to 1, and near 1 the sign of C_Q means little. Q is 2.85783 for ²H, −25.58 for ¹⁷O, 772 for ¹¹⁵In, 107 for ⁷¹Ga and 122 for ⁶⁷Zn, in mb (Pyykkö, Mol. Phys. 116, 1328, 2018), the last good to 8%. The cores are frozen, so their polarisation is left out. The atoms described are any H, any hydroxyl's O, the nearest metal to any H on metal and, where electrons are trapped, the nearby metal or pair of metals whose spheres gain most s electrons in r²SCAN. Beside an H, those must also match the metals that hold the electrons in our DFT code. If that leaves no O or no metal, the most changed one is added, which is that within 4 Å whose 1s level the defect moves most, up or down. In, Ga and Zn count as bonded to O within 2.65, 2.35 and 2.5 Å, and to H within 2.45, 2.2 and 2.25, and H to O within 1.3.", "film's_making": "The film is modelled by 8 cubic, periodic and stoichiometric cells of 162 atoms, with no surface and no hydrogen of their own. A learned potential cooled each from a melt, at 30 K/ps from 1,900 to 700 K, at no pressure. Most compositions were cooled more slowly, but those like this one then tend to crystallise. r²SCAN relaxed the cells to zero pressure, though a cube keeps a shear stress of about 1 GPa, and aged them: it put a vacancy (neutral, and +2) or a proton at each O, or a hydride beside each metal atom, relaxed, undid that and relaxed again, and kept any form that was over 0.04 eV lower with no O–O or metal–metal bond. A wider search can still find lower ones. A sputtered or ALD film isn't made so, and its structure may differ.", "known_errors": "Against PySCF's r²SCAN with all electrons in 11 small molecules, the gradients at In, Ga and Zn were on average 10 to 12% too small with the usual potentials, and 2 to 4% with semicore ones, which free the next s and p shells. With either they were about 4% too small at O, and 3% too large at H. In four cells of amorphous InGaZnO₄, semicore potentials raised In's by 10%, Ga's by 9% and Zn's by 4%. No value here is corrected for that. In five defects' cells with the usual potentials, a cutoff of 600 eV or four k-points moved an element's in r²SCAN by under 1% on average. No larger cell was tried, and no second code has repeated a film.", "lab_check": "Against seven measured couplings of Zn, Ga and O in crystalline oxides and hydroxides, r²SCAN's median miss was 20%, which misses our bar of 15%, LAK's 20% and HSE06's 18%. r²SCAN's were 20 to 26% too small at three Ga, 43% at the one Zn, and up to 17% too large at three O. With semicore potentials, which we tried afterwards, its median miss was 18%. We found none at In or H, or in a film.", "series": "Quadrupole couplings: added H atoms in amorphous In–Ga–Zn oxide (In:Ga:Zn = 1:1:2)", "cell": {"name": "cell 8, site 133", "atoms_with_no_defect": "In18 Ga18 Zn36 O90", "side_Å": 12.73, "film's_density_g/cm³": 5.67}, "charge": "−1", "hydrogen_is": "H on metal", "atoms_within_4_Å_of_the_defect_or_described_below,_by_their_numbers_in_this_cell,_xyz_in_Å": "H 162: 0.00 0.00 0.00; Zn 42: -0.57 -0.67 1.52; Zn 47: 1.76 -0.11 0.16; Zn 65: 0.55 -1.43 -1.95; O 122: -2.21 0.49 1.08; O 133: 1.66 0.22 -1.89; O 81: 1.36 -0.48 2.14; Zn 45: -1.77 2.00 -0.11; O 102: 1.63 -2.20 -0.49; O 73: 0.10 2.81 -0.40; O 128: -0.89 -2.60 0.98; O 93: -1.66 1.34 -2.04; In 8: 0.40 1.86 -2.34; O 156: -1.30 -1.68 -2.29; O 112: 2.52 1.67 0.87; Zn 38: -2.61 -0.38 -1.80; Ga 25: 0.84 -3.32 0.78; Zn 50: 1.82 1.31 2.77; Ga 24: 1.91 3.13 -0.06; O 149: -1.15 -1.21 3.52; In 16: -2.03 -3.25 -0.77; O 141: -3.48 -1.76 -0.68", "about_this_form": ["This form came from a search for H on metal, which usually isn't the lowest at this charge: in r²SCAN a hydroxyl beside a metal–metal bond is often lower."], "nuclei": [{"nucleus": "²H of atom 162", "is": "an H on metal", "neighbours_(and_how_many_O_each_metal_has)": "Zn at 1.76 Å (4 O), Zn at 1.77 Å (4 O); nearest O at 2.50 and 2.52 Å", "C_Q_MHz": {"r²SCAN": -0.031, "LAK": -0.032, "HSE06": -0.033}, "η": {"r²SCAN": 0.77, "LAK": 0.76, "HSE06": 0.77}}, {"nucleus": "¹⁷O of atom 81", "is": "the most changed O within 4 Å", "neighbours_(and_how_many_O_each_metal_has)": "Zn at 1.91 Å (4 O), Zn at 1.96 Å (5 O), Zn at 2.03 Å (4 O), Zn at 2.05 Å (4 O)", "from_the_defect_Å": 2.58, "in_the_perfect_film": "Zn at 1.95 Å (4 O), Zn at 1.98 Å (4 O), Zn at 2.00 Å (5 O), Zn at 2.03 Å (5 O)", "moved_from_there_Å": 0.18, "in_the_perfect_film_in_r²SCAN": {"C_Q_MHz": -1.84, "η": 0.46}, "C_Q_MHz": {"r²SCAN": 1.82, "LAK": 1.7, "HSE06": 1.9}, "η": {"r²SCAN": 0.96, "LAK": 1.0, "HSE06": 0.93}}, {"nucleus": "⁶⁷Zn of atom 42", "is": "the nearest metal to an H on metal", "neighbours": "O at 2.03, 2.03, 2.05 and 2.15 Å; H at 1.76 Å; nearest metal Zn at 2.75 Å", "from_the_defect_Å": 1.76, "in_the_perfect_film": "O at 1.95, 1.97, 1.98 and 2.03 Å; nearest metal Zn at 2.93 Å", "moved_from_there_Å": 0.23, "in_the_perfect_film_in_r²SCAN": {"C_Q_MHz": -12.2, "η": 0.73}, "C_Q_MHz": {"r²SCAN": 11.5, "LAK": 12.0, "HSE06": 12.2}, "η": {"r²SCAN": 0.3, "LAK": 0.26, "HSE06": 0.25}}], "other_atoms_within_4_Å": {"columns": "the atom (and its neighbours), its distance from the defect in Å, C_Q in MHz in the perfect film in r²SCAN, the same here in r²SCAN, LAK and HSE06, and η here in r²SCAN", "rows": ["Zn 47 (4 O and 1 H, was 5 O) 1.77 29.1 18.0 18.3 17.8 0.63", "Zn 65 (4 O) 2.48 -21.7 -21.7 -22.1 -22.6 0.84", "O 122 (InZn3) 2.50 3.22 3.76 3.68 3.88 0.54", "O 133 (In2Zn2) 2.52 1.49 1.70 1.52 1.86 0.57", "Zn 45 (4 O) 2.67 -20.1 -20.2 -20.5 -21.2 0.47", "O 102 (GaZn3) 2.78 -2.06 -2.73 -2.58 -2.86 0.05", "O 73 (InGaZn2) 2.84 1.88 2.07 1.91 2.21 0.56", "O 128 (In2GaZn) 2.92 3.07 2.77 2.67 2.89 0.38", "O 93 (InZn3) 2.95 3.10 3.07 2.91 3.20 0.27", "In 8 (6 O) 3.02 -159 157 155 166 0.96", "O 156 (In2Zn2) 3.13 2.08 1.91 1.80 1.99 0.35", "O 112 (InGaZn2) 3.15 -1.62 1.67 1.55 1.83 0.86", "Zn 38 (4 O) 3.20 43.3 42.4 43.2 42.5 0.10", "Ga 25 (4 O) 3.52 -11.9 -11.5 -11.4 -12.0 0.81", "Zn 50 (5 O) 3.57 -19.1 -22.3 -22.8 -23.4 0.61", "Ga 24 (4 O) 3.67 16.0 16.0 16.1 16.6 0.37", "O 149 (InGaZn) 3.90 3.45 3.72 3.54 3.90 0.55", "In 16 (5 O) 3.91 242 254 252 268 0.66", "O 141 (In2Zn2) 3.96 -2.17 -2.12 -2.01 -2.28 0.63"]}, "run_times": ["r²SCAN ground state, with core levels and field gradients, in VASP, 2 runs (162 to 163 atoms): 665 to 724 s each on 16 vCPUs (AMD EPYC).", "LAK ground state, with core levels and field gradients, in VASP (163 atoms): 756 s on 16 vCPUs (AMD EPYC).", "HSE06 ground state, with core levels and field gradients, in VASP (163 atoms): 3,232 s on 16 vCPUs (Intel Xeon)."]}